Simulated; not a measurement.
{"formula": "Sr2YS3", "space_group": "Fddd", "property": "plasma frequency and Fermi velocity", "method": {"name": "r²SCAN+rVV10", "program": "The DFT code and BoltzTraP2 26.3.1", "known_error": "In our tests on 28 metals, its plasma frequencies missed the measured ones by 13% in the median and were mostly too high, most of all in the magnets Fe and FeSn, at 1.7 and 2.6 times the measured."}, "notes": ["BoltzTraP2 interpolated the bands from 1151 irreducible k-points. The sums over the Fermi surface are at 300 K, without spin–orbit coupling. The plasma frequency is Drude's, unscreened. All electrons are taken to have one mean free path λ, which isn't calculated. Correlations that make electrons heavier are left out."], "structure": {"origin_choice": 2, "cell": {"a": 8.25, "b": 11.637, "c": 24.563}, "sites": [["Sr", "16g", 0.125, 0.125, 0.043], ["Sr", "16g", 0.125, 0.125, 0.3733], ["Y", "16g", 0.125, 0.125, 0.5414], ["S", "16e", 0.3929, 0.125, 0.125], ["S", "32h", 0.1162, 0.3669, 0.7116]], "relaxed_in": "r²SCAN+rVV10", "starting_structure": "a calculated one from the Alexandria database"}, "values": {"plasma_frequency_eV": 3.46, "rms_fermi_velocity_1e5_m_per_s": 6.3, "resistivity_times_mean_free_path_1e-16_ohm_m2": 26.7, "lowest_plasma_frequency_eV": 3.28, "highest_plasma_frequency_eV": 3.57, "resistivity_times_mean_free_path_along_best_axis_1e-16_ohm_m2": 24.9, "resistivity_times_mean_free_path_along_worst_axis_1e-16_ohm_m2": 30.5}, "ground_state": {"method": "r²SCAN+rVV10", "program": "dft", "energy_above_hull_meV_per_atom": 35, "magnetic_order": "none"}, "notes_on_the_results": {"notes": ["The plasma frequency is 3.57 eV along b, 3.51 along a and 3.28 along c, with a root mean square of 3.46. On their own k-mesh, these sums have 0.28 states per eV and atom at the Fermi level.", "The resistivity times λ is 24.9 × 10⁻¹⁶ Ω m² along b, 25.4 along a and 30.5 along c, with a harmonic mean of 26.7."]}, "run_times": {"this_property": ["r²SCAN+rVV10 single point with band energies, 9 runs (24 atoms, 96 k-points): from 31 s (bands at 30 k-points) to 4.2 min (bands at 1,151 k-points) on 16 vCPUs, summing to 14 min.", "BoltzTraP2, band interpolation and Boltzmann transport, 5 runs (24 atoms, 6 bands): from 4 s (30 irreducible k-points) to 11 s (1,151 irreducible k-points) on 4 vCPUs (AMD EPYC), summing to 27 s.", "Together these used 3.8 vCPU-hours."]}}